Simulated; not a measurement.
{"formula": "SrCa3Te4", "space_group": "Cmmm", "property": "relaxed structure and formation energy", "method": {"name": "r²SCAN+rVV10", "program": "dft", "known_error": "On compounds with a large volume per atom in our tests, it missed measured formation enthalpies by 0.06 eV per atom and volumes by 1.7% on average. Its competing phases and elements may have used any of our builds. Put on one zero, their energies agreed within 0.13 meV per atom in nine of ten, but about one magnetic run in fifty ended in another state."}, "notes": ["A learned potential took the relaxation's first steps, and DFT finished it. No distortion of lower symmetry was looked for, except any that an order of spins or orbitals brings, so the crystal may be unstable against one.", "The values with spin–orbit coupling rest on a further run, with no atom moved. All the others leave it out.", "The hull is built from a list of measured and predicted phases of these elements, in the same method. Most of those were relaxed by a learned potential and then loosely by DFT, which in a few left the potential's cell as it was.", "A label such as Ca1 counts that element's sites, in the structure's order.", "The formation energy is relative to fcc Sr (ferromagnetic in r²SCAN+rVV10, unlike the real metal; the moments lower that metal by about 8 meV per Sr atom), fcc Ca and trigonal Te.", "Our list of phases has no other structure of this formula, so none was compared.", "The gap in r²SCAN+rVV10 is typically 20 to 30% too narrow, by our tests.", "With spin–orbit coupling a gap in r²SCAN+rVV10 is usually too narrow, so it needn't be nearer the real one than the gap without."], "values": {"formation_energy_eV_per_atom": -1.946, "energy_above_hull_meV_per_atom": 9, "cohesive_energy_eV_per_atom": 4.27, "band_gap_eV": 1.92, "gap_is_direct": true, "least_direct_gap_eV": 1.92, "density_g_per_cm3": 4.49, "volume_Å3_per_atom": 33.22, "magnetic_order": "none", "formation_energy_with_spin_orbit_eV_per_atom": -1.937, "band_gap_with_spin_orbit_eV": 1.65, "least_direct_gap_with_spin_orbit_eV": 1.65, "dimensions_of_bonding": 3, "is_polar": false, "nearest_neighbours_Å": {"Ca–Te": 3.16, "Sr–Te": 3.27}, "neighbours": {"Sr": "6 Te at 3.27 Å [SrTe₆ octahedron]", "Ca1": "6 Te at 3.16 Å [CaTe₆ octahedron]", "Ca2": "6 Te at 3.22 Å [CaTe₆ octahedron]", "Te1": "4 Ca (2 at 3.16 and 2 at 3.22 Å) and 2 Sr at 3.27 Å", "Te2": "5 Ca (1 at 3.16 and 4 at 3.22 Å) and 1 Sr at 3.27 Å"}, "lowest_mixture_of_other_formulas": [{"formula": "CaTe", "space_group": "Fm-3m", "share_of_atoms": 0.75, "formation_energy_eV_per_atom": -1.927, "structure_is_from": "the Materials Project"}, {"formula": "SrTe", "space_group": "Fm-3m", "share_of_atoms": 0.25, "formation_energy_eV_per_atom": -2.04, "structure_is_from": "the Materials Project"}], "energy_above_that_mixture_meV_per_atom": 9}, "structure": {"cell": {"a": 9.095, "b": 12.858, "c": 4.545}, "sites": [["Sr", "2a", 0, 0, 0], ["Ca", "2b", 0.5, 0, 0], ["Ca", "4f", 0.25, 0.25, 0.5], ["Te", "4h", 0.2586, 0, 0.5], ["Te", "4i", 0, 0.2543, 0]], "relaxed_in": "r²SCAN+rVV10", "before_relaxation": {"source": "a calculated one from the Alexandria database", "space_group": "Cmmm", "cell": {"a": 9.168, "b": 12.96, "c": 4.583}, "sites": [["Sr", "2a", 0, 0, 0], ["Ca", "2b", 0.5, 0, 0], ["Ca", "4f", 0.25, 0.25, 0.5], ["Te", "4h", 0.2588, 0, 0.5], ["Te", "4i", 0, 0.2544, 0]]}}, "notes_on_the_results": {"notes": ["Through its 6 Te, Sr shares edges with 2 Sr and 10 Ca, and corners with 6 Ca. Through its 6 Te, Ca1 shares edges with 2 Sr and 10 Ca, and corners with 6 Sr. Through its 6 Te, Ca2 shares edges with 4 Sr and 8 Ca, and corners with 6 Ca (Ca–Te–Ca 177 to 178°).", "The relaxed crystal is itself among the listed phases, one from Alexandria.", "No moments survive from a start with parallel spins.", "The band gap is direct, at Γ. The conduction bands are as low at the zone-boundary point k = (0, 1, 0.5), to within 0.01 eV. Here k is in the reciprocal axes of the conventional cell."]}, "run_times": {"relaxation_and_ground_state": ["The learned potential PET-MAD, first guess at the structure, which DFT may not use (8 atoms): 19 s on 4 vCPUs (AMD EPYC).", "r²SCAN+rVV10 single point, 3 runs (8 atoms): from 10 s (32 k-points, spin-polarised) to 13 s (128 k-points) on 4 vCPUs (AMD EPYC), summing to 35 s.", "r²SCAN+rVV10 relaxation (8 atoms, 32 k-points, 5 steps): 13 s on 4 vCPUs (AMD EPYC).", "r²SCAN+rVV10 single point with band energies, 2 runs (8 atoms, 32 k-points): 10 s (bands at 15 k-points) and 15 s (bands at 63 k-points) on 4 vCPUs (AMD EPYC).", "r²SCAN+rVV10+SOC single point with band energies, 2 runs (8 atoms, 32 k-points): 11 s (bands at 10 k-points) and 12 s (with a search for the band edges over many further k-points) on 16 vCPUs (AMD EPYC).", "Together these used 12 vCPU-minutes."]}}